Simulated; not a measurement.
{"formula": "LaYO2I2", "space_group": "P4mm", "property": "effective masses", "method": {"name": "r²SCAN+rVV10 without spin–orbit coupling or phonons, as the bare bands' conductivity masses, averaged over each edge's carriers at 300 K", "program": "The DFT code and BoltzTraP2 26.3.1", "known_error": "In our tests against HSE06 with spin–orbit coupling, r²SCAN's mean masses were 8% off for the electrons of 12 semiconductors and 13% off for the holes of nine, which were mostly too light."}, "notes": ["A carrier's mass is the harmonic mean over directions.", "The distance to the next band is the least at one k-point, among the states within 0.1 eV of the edge.", "Spin–orbit coupling on its heavy atoms can change the masses markedly.", "Coordinates of k are in the reciprocal axes of the conventional cell.", "The remaining notes are on the crystal's structure and ground state.", "The gap in r²SCAN+rVV10 is typically 20 to 30% too narrow, by our tests.", "With spin–orbit coupling a gap in r²SCAN+rVV10 is usually too narrow, so it needn't be nearer the real one than the gap without."], "caution": "Some of these results are doubtful; see the notes after them.", "values": {"electron_mass_mₑ": 1.1, "electron_masses_by_direction_mₑ": {"in the ab plane": 0.94, "along c": 1.8}, "electron_density_of_states_mass_mₑ": 2.2, "effective_density_of_conduction_states_at_300_K_per_cm3": 8e+19, "conduction_bottom_at": "Γ", "distance_to_the_next_conduction_band_eV": 0.28, "hole_mass_mₑ": 0.89, "hole_masses_by_direction_mₑ": {"in the ab plane": 0.64, "along c": 3.6}, "hole_density_of_states_mass_mₑ": 6.4, "effective_density_of_valence_states_at_300_K_per_cm3": 4.1e+20, "valence_top_at": "near k = (0.27, 0, 0)", "distance_to_the_next_valence_band_eV": 0.0}, "structure": {"cell": {"a": 4.031, "c": 9.222}, "sites": [["La", "1a", 0, 0, 0], ["Y", "1b", 0.5, 0.5, 0.2473], ["O", "2c", 0.5, 0, 0.1345], ["I", "1a", 0, 0, 0.451], ["I", "1b", 0.5, 0.5, 0.7926]], "relaxed_in": "r²SCAN+rVV10", "starting_structure": "a calculated one from the Open Quantum Materials Database"}, "ground_state": {"method": "r²SCAN+rVV10", "program": "dft", "energy_above_hull_meV_per_atom": 21, "magnetic_order": "none"}, "notes_on_the_results": {"notes": ["HSE06 puts the conduction bottom near k = (0.5, 0.43, 0), so the electrons' masses may differ from these.", "HSE06 puts the valence top at R, so the holes' masses may differ from these.", "With spin–orbit coupling the valence top is at Γ, so the holes' masses may differ from these."]}, "run_times": {"this_property": ["r²SCAN+rVV10 single point with band energies, 2 runs (6 atoms, 64 k-points): 7 s (bands at 1 k-point) and 12 s (bands at 50 k-points) on 4 vCPUs (Intel Xeon).", "r²SCAN+rVV10 single point with band energies, 5 runs (6 atoms, 64 k-points): from 7 s (bands at 251 k-points) to 17 s (bands at 320 k-points) on 16 vCPUs (Intel Xeon), summing to 55 s.", "BoltzTraP2, band interpolation and Boltzmann transport (6 atoms, 6 bands, 759 irreducible k-points): 23 s on 4 vCPUs (AMD EPYC).", "Together these used 17 vCPU-minutes."]}}